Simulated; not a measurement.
{"formula": "Mg2Ga2Te2S3", "space_group": "P-3m1", "property": "large polarons", "method": {"name": "r²SCAN+rVV10, by Fröhlich's model and Feynman's solution of it, from the band masses, the Born charges and the vibrations at Γ, with the response to a field in r²SCAN", "program": "dft", "known_error": "In our tests on six simple semiconductors and halides, the electrons' coupling lay within 20% of the value that follows from measurements in five (listed by Devreese, arXiv:cond-mat/0004497) and was half of it in CuCl (whose measured phonon we took from memory), and holes, edges of d or f bands and compounds of Pb, Bi or Po weren't tested."}, "notes": ["Spin–orbit coupling is left out. Where an edge is made of the levels of Te, other than s levels, it can change that carrier's mass severalfold, and the other values change with the mass.", "Masses are in electron masses, at the polar phonons' energy from each band edge, and α is the Fröhlich coupling. The model leaves out short-range forces, which can trap a carrier whatever its α.", "The remaining notes are on the crystal's structure and ground state.", "The gap in r²SCAN+rVV10 is typically 20 to 30% too narrow, by our tests.", "With spin–orbit coupling a gap in r²SCAN+rVV10 is usually too narrow, so it needn't be nearer the real one than the gap without."], "structure": {"cell": {"a": 3.939, "c": 16.008}, "sites": [["Mg", "2d", "1/3", "2/3", 0.0922], ["Ga", "2d", "1/3", "2/3", 0.6932], ["Te", "2d", "1/3", "2/3", 0.3878], ["S", "1a", 0, 0, 0], ["S", "2d", "1/3", "2/3", 0.83]], "relaxed_in": "r²SCAN+rVV10", "starting_structure": "a calculated one, made by putting other elements into a structure from the Materials Project or the Crystallography Open Database and relaxing it with the learned potential PET-OMat"}, "values": {"electron_frohlich_coupling": 0.821, "electron_polaron_binding_meV": 28, "electron_polaron_mass_m_e": 0.35, "hole_frohlich_coupling": 1.08, "hole_polaron_binding_meV": 37, "hole_polaron_mass_m_e": 0.83, "mean_longitudinal_polar_phonon_meV": 33}, "ground_state": {"method": "r²SCAN+rVV10", "program": "dft", "energy_above_hull_meV_per_atom": 22, "magnetic_order": "none"}, "notes_on_the_results": {"notes": ["ε∞ is 6.48 and ε₀ is 12.2, and 1/ε∞ − 1/ε₀, as a mean over directions, is 0.0707. The longitudinal polar modes that screen most lie between 17 and 41 meV.", "Electrons, at M: the conductivity mass is 0.30, and α uses ⟨√m⟩² = 0.32. Summed over the polar modes, α is 0.82, and with a mean phonon of 33 meV the length √(ħ/2mω) is 18.7 Å. The polaron is bound by 27.8 meV, and its mass is 0.35. With the band's anisotropy, the coupling is taken to add to the polaron's mass as α = 0.91 would in a round band. By direction and band, the masses run from about 0.18 to 0.55 or more, so one mass stands for them only roughly.", "Holes, at Γ: the conductivity mass is 0.65, and α uses ⟨√m⟩² = 0.59, over 2 bands. Summed over the polar modes, α is 1.08, and with a mean phonon of 34 meV the length √(ħ/2mω) is 13.8 Å. The polaron is bound by 37.2 meV, and its mass is 0.83. With the band's anisotropy, the coupling is taken to add to the polaron's mass as α = 1.32 would in a round band. By direction and band, the masses run from about 0.12 to 3.0 or more, so one mass stands for them only roughly."]}, "run_times": {"this_property": ["r²SCAN+rVV10 finite-difference Γ-point phonons with their ground state (9 atoms, 98 k-points): 36 s on 16 vCPUs (Intel Xeon).", "r²SCAN DFPT permittivity and Born charges with their ground state (9 atoms, 98 k-points, 363-point k-mesh for the density and further k-points of its own for the field's response): 2.1 min on 4 vCPUs (AMD EPYC).", "r²SCAN+rVV10 single point with band energies (9 atoms, 72 k-points, bands at 98 k-points): 4 s on 16 vCPUs (AMD EPYC).", "r²SCAN+rVV10 single point with band energies (9 atoms, 72 k-points, bands at 56 k-points): 25 s on 4 vCPUs (Intel Xeon).", "Together these used 21 vCPU-minutes."]}}